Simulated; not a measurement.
{"formula": "KBH4", "space_group": "P4_2/nmc", "property": "relaxed structure and formation energy", "method": {"name": "r²SCAN", "program": "dft", "known_error": "On compounds other than oxides and halides in our tests, it missed measured formation enthalpies by 0.06 eV per atom and volumes by 1.6% on average. Its competing phases and elements may have used one too. Put on one zero, their energies agreed within 0.13 meV per atom in nine of ten, but about one magnetic run in fifty ended in another state."}, "notes": ["A learned potential took the relaxation's first steps, and DFT finished it. No distortion of lower symmetry was looked for, except any that an order of spins or orbitals brings, so the crystal may be unstable against one.", "The hull is built from a list of measured and predicted phases of these elements, in the same method. Most of those were relaxed by a learned potential and then loosely by DFT, which in a few left the potential's cell as it was.", "The formation energy leaves out zero-point energy, which matters with so much hydrogen.", "The formation energy is relative to bcc K, α-rhombohedral B and H₂ molecules.", "The gap in r²SCAN is typically 20 to 30% too narrow, by our tests."], "structure": {"origin_choice": 2, "cell": {"a": 4.676, "c": 6.555}, "sites": [["K", "2a", 0.75, 0.25, 0.75], ["B", "2b", 0.75, 0.25, 0.25], ["H", "8g", 0.25, 0.5362, 0.6423]], "relaxed_in": "r²SCAN", "before_relaxation": {"source": "a measured one, of the deuterated compound, from the Crystallography Open Database", "space_group": "P4_2/nmc", "origin_choice": 2, "cell": {"a": 4.684, "c": 6.571}, "sites": [["K", "2a", 0.75, 0.25, 0.75], ["B", "2b", 0.75, 0.25, 0.25], ["H", "8g", 0.25, 0.54, 0.644]]}}, "values": {"formation_energy_eV_per_atom": -0.455, "energy_above_hull_meV_per_atom": 0, "cohesive_energy_eV_per_atom": 3.19, "band_gap_eV": 6.54, "gap_is_direct": false, "least_direct_gap_eV": 6.57, "density_g_per_cm3": 1.25, "volume_Å3_per_atom": 11.95, "magnetic_order": "none", "dimensions_of_bonding": 3, "is_polar": false, "nearest_neighbours_Å": {"B–H": 1.22, "K–H": 2.76}, "neighbours": {"K": "12 H (4 at 2.76 and 8 at 2.79 Å)", "B": "4 H at 1.22 Å", "H": "1 B at 1.22 Å and 3 K (1 at 2.76 and 2 at 2.79 Å)"}, "lowest_mixture_of_other_formulas": [{"formula": "K3(BH4)2", "space_group": "R-3m", "share_of_atoms": 0.677, "formation_energy_eV_per_atom": -0.404, "structure_is_from": "Alexandria"}, {"formula": "H2", "share_of_atoms": 0.188}, {"formula": "K2B12H12", "space_group": "Fm-3", "share_of_atoms": 0.135, "formation_energy_eV_per_atom": -0.409, "structure_is_from": "the Materials Project"}], "energy_above_that_mixture_meV_per_atom": -126}, "measured": ["Measured at an unlisted temperature: a = 4.684 Å and c = 6.571 Å (Renaudin et al., Journal of Alloys and Compounds 375, 98, 2004; COD 1533050). That crystal had deuterium in place of hydrogen. The relaxed volume is 0.6% smaller. In the measured cell, the relaxed fractional coordinates put every atom within 0.03 Å of its measured place.", "Measured on KBH4 (Fm-3m): density 1.17 g/cm³.", "Measured on KBH4 (Fm-3m): density 1.18 g/cm³.", "Measured on KBH4 (Fm-3m): density 1.177 g/cm³.", "Measured on KBH4 (Fm-3m): formation enthalpy -227.4 kJ/mol (298 K).", "Measured on KBH4 (Fm-3m): formation enthalpy -227.4 kJ/mol, or -0.3928 eV/atom (298 K).", "Measured: volume 12.01 Å³/atom (diffraction)."], "notes_on_the_results": {"notes": ["Another structure of this formula, in space group Pnma, lies 1 meV per atom above the crystal, which counts as a tie, and has nearly the same volume.", "The relaxed crystal is itself among the listed phases, one from the Materials Project, and the Materials Project or the COD lists a sample in its space group.", "No moments survive from a start with parallel spins.", "The band gap is indirect, from Γ to M. The least direct gap lies at a point near k = (0, 0, 0.17). Here k is in the reciprocal axes of the conventional cell."]}, "run_times": {"relaxation_and_ground_state": ["r²SCAN single point, 2 runs (12 atoms): 4 s (64 k-points, spin-polarised) and 4 s (256 k-points) on 4 vCPUs (AMD EPYC).", "r²SCAN relaxation (12 atoms, 64 k-points, 5 steps): 4 s on 4 vCPUs (AMD EPYC).", "r²SCAN single point with band energies, 3 runs (12 atoms, 64 k-points): from 3 s (bands at 20 k-points) to 4 s (bands at 66 k-points) on 4 vCPUs (AMD EPYC), summing to 10 s.", "Together these used 88 vCPU-seconds."]}}